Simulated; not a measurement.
{"formula": "Na(O2)4", "space_group": "R-3m", "property": "orbital make-up of the electronic states", "method": {"name": "r²SCAN, with Löwdin's projections of the states", "program": "our DFT code", "known_error": "In our tests on 61 crystals, our DFT code and VASP agreed within 0.05 eV on a centre and 1 point on a share nine times in ten, but another choice of orbitals often changes a share by 10 to 60% of itself, and typically moves a centre by 0.1 eV, or by 0.3 for an early metal's d and 0.7 for a metal's p."}, "notes": ["Our DFT code projects the states on free atoms' orbitals, made orthogonal by Löwdin's method, and our own script averages over energy, so counts and shares are approximate.", "A shell's centre is the mean energy of the middle 80% of its filled states, over all its element's atoms, and its marks are the means around their 10% and 90% points. Its count includes its share of the bonds, so a formally empty shell has one too.", "What a shell has below the lowest energy that is counted, as in the 2s bands of N, O and F, is left out, so its count can be short.", "Energies are from the Fermi level, and states are counted down to −12 eV. A shell may have gaps between its marks, so its centre is a mean and needn't be a level. Weight in a distant band can pull a mark far out, and the centre too.", "Densities of states are of both spins, and are converged to about 5%, except beside narrow peaks and in dips. Those at the Fermi level are averaged over about 0.1 eV, so beside a steep edge they take in its tail.", "The rest of the states lies in shells that aren't named, such as most elements' outer s, or in no orbital, as between the atoms. Most metals' empty p shells aren't projected on, so their neighbours' counts and shares take in part of that weight.", "The remaining notes are on the crystal's structure and ground state.", "r²SCAN can give a metal moments that are too large, or that the real one lacks, and can choose the wrong order."], "caution": "The crystal's structure or ground state is in some doubt; see the notes after the results.", "structure": {"cell": {"a": 5.925, "c": 13.32}, "sites": [["Na", "3a", 0, 0, 0], ["O", "6c", 0, 0, 0.4548], ["O", "18h", 0.162, 0.838, 0.787]], "relaxed_in": "r²SCAN", "starting_structure": "a guess, made by putting other elements into another crystal's structure, and relaxing or resizing it with learned potentials"}, "values": {"filled_shells": {"O 2p": {"electrons_per_atom": 3.9, "centre_eV": -6.42, "lower_mark_eV": -9.3, "upper_mark_eV": -1.9}}, "states_at_the_fermi_level_per_eV_per_atom": 0.04, "mean_states_per_eV_per_atom_in_ranges_from_the_fermi_level": {"−1.5 to 0 eV": 0.12, "−0.3 to 0 eV": 0.13, "0 to 0.3 eV": 0.28, "0 to 1.5 eV": 0.52}, "shares_at_the_fermi_level_percent": {"O 2p": 97, "the rest": 3}, "states_at_the_fermi_level_per_eV_per_atom_of_its_element": {"O 2p": 0.044}}, "ground_state": {"method": "r²SCAN", "program": "our DFT code", "energy_above_hull_meV_per_atom": 19, "magnetic_order": "ferrimagnetic", "kind_of_order_is_decided_in_this_method": false}, "notes_on_the_results": {"notes": ["Within 1.5 eV of the Fermi level the density of states, per eV and atom and averaged over about 0.1 eV, is highest (1.32) at +0.70 eV. It stays above half of that from +0.53 to +0.83 eV. Unaveraged, it is under 0.002, as in a gap or a very light band, from about −1.43 to −0.83 eV.", "The remaining notes are on the crystal's structure and ground state.", "The crystal's relaxation began in space group Cm with 9 atoms in the primitive cell, and ended within 0.03 Å of the higher symmetry of space group R-3m.", "Learned potentials relaxed some other structures of this formula and put them higher, and DFT didn't calculate them, so one may still be lower.", "The magnetic order is undecided, since the lowest states are too close to rank with confidence.", "The crystal's O₂ or O₃ groups have unpaired electrons, which r²SCAN spreads into a band. The superoxides of K, Rb and Cs are really insulators (Kováčik et al., 2012, arXiv:1206.1423), and this crystal may well be one too."]}, "run_times": {"this_property": ["Our DFT code, r²SCAN single point with density of states (9 atoms, 6×6×6 k-mesh, 14×14×14 k-mesh for the density of states, spin-polarised): 2.1 min on 16 vCPUs (Intel Xeon)."]}}